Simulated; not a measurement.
{"formula": "K2VO2F3", "space_group": "Pnma", "property": "refractive index and optical absorption", "method": {"name": "r²SCAN by independent particles, moved to HSE06's gap, without excitons, local fields, phonons or spin–orbit coupling", "program": "dft", "known_error": "In our tests on 54 crystals with direct gaps over 1.2 eV, it missed the refractive index measured below the gap by 3% on average, while Abbe numbers were about a quarter too high, and absorption near the edge was often only half the measured."}, "notes": ["The onsets share the error of HSE06's gap. In our tests on 35 oxides of early transition metals to which it gave over 4 eV, HSE06's gap was always wider than the measured one, mostly an edge of absorption, by 1.0 eV on average.", "The remaining notes are on the crystal's structure and ground state.", "In a chromate or an alkali metal's vanadate, the gap in r²SCAN can be too wide, as four were by 15 to 23% in our tests."], "structure": {"cell": {"a": 7.301, "b": 5.643, "c": 11.335}, "sites": [["K", "4c", 0.0273, 0.25, 0.2147], ["K", "4c", 0.3128, 0.25, 0.9113], ["V", "4c", 0.2973, 0.25, 0.5713], ["O", "8d", 0.1758, 0.0226, 0.6137], ["F", "4a", 0, 0, 0], ["F", "4c", 0.2273, 0.25, 0.4105], ["F", "4c", 0.4677, 0.25, 0.6934]], "relaxed_in": "r²SCAN", "starting_structure": "a calculated one from the Materials Project"}, "values": {"refractive_index_at_long_wavelengths": 1.68, "electronic_permittivity": 2.83, "refractive_index_at_589_nm": 1.71, "refractive_index_at_589_nm_by_polarisation": {"along a": 1.66, "along b": 1.87, "along c": 1.6}, "birefringence_at_long_wavelengths": 0.24, "birefringence_at_589_nm": 0.269, "abbe_number": 33, "onset_of_direct_absorption_at_1_per_μm_eV": 5.1, "onset_above_band_gap_eV": 0.3, "onset_of_direct_absorption_at_10_per_μm_eV": 5.14, "direct_absorption_at_589_nm_per_μm": 0, "efficiency_of_an_ideal_solar_cell_0.5_μm_thick_by_direct_absorption_percent": 0.0}, "ground_state": {"method": "r²SCAN", "program": "dft", "energy_above_hull_meV_per_atom": 0, "magnetic_order": "none"}, "notes_on_the_results": {"notes": ["Every transition is moved up by 1.39 eV, which makes the least direct gap 4.80 eV, as in HSE06. That is also its band gap.", "The transition across r²SCAN's least direct gap, at Γ, is weak: its Kane energy 2|p|²/m is 0.02 eV, as a mean over polarisations (0.00 along a, 0.07 along b and 0.00 along c). That is summed over the 2 transitions within about 0.03 eV of the lowest. The first transition at that point whose mean Kane energy is 1 eV or more lies 0.36 eV higher.", "Direct absorption that is under 1 per μm, but can still matter in a thick piece, begins at the least direct gap of 4.80 eV.", "Some polarisation reaches 1 per μm at 4.89 eV, and at 5.21 eV all of them do, a spread of 0.32 eV. By axis, it is first reached at 5.21 eV along a, 4.89 eV along b and 5.19 eV along c. In between, the strongest absorption falls back to 1.0 per μm, at 5.08 eV.", "Up to 12 eV, the mean ε₂, smoothed, has 6 peaks, of which the lowest in energy and the most prominent are 1.0 at 5.2 eV, 4.4 at 6.5 eV, 3.1 at 8.4 eV and 3.4 at 9.2 eV."]}, "run_times": {"this_property": ["HSE06 single point with band energies (32 atoms, 18 k-points, bands at 7 k-points): 53 s on 16 vCPUs (AMD EPYC).", "r²SCAN single point with independent-particle optics, 2 runs (32 atoms, 36 k-points): 37 s (1 k-point for the optics, 71 empty bands) and 14 min (119 empty bands) on 4 vCPUs (AMD EPYC).", "Together these used 74 vCPU-minutes."]}}